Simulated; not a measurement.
{"formula": "K5V3F14", "space_group": "Cccm", "property": "effective masses", "method": {"name": "r²SCAN+U without spin–orbit coupling or phonons, as the bare bands' conductivity masses, averaged over each edge's carriers at 300 K", "program": "The DFT code and BoltzTraP2 26.3.1"}, "notes": ["A carrier's mass is the harmonic mean over directions.", "The distance to the next band is the least at one k-point, among the states within 0.1 eV of the edge.", "The moments are held in their order, which a real crystal may have lost at 300 K. Another order, even of nearly the same energy, can halve or double a heavy mass.", "Values are capped at 50 mₑ. A heavier mass is only rough, and the interpolation's noise can make it far too light.", "These masses can depend strongly on the U, and with the same U two codes differed by a quarter in one of our tests. Real carriers in such a crystal may hop as small polarons, which are left out.", "Coordinates of k are in the reciprocal axes of the conventional cell.", "The remaining notes are on the crystal's structure and ground state.", "The crystal's structure is within 0.1 Å of space group P4/mnc.", "In our tests on five chlorides and bromides, the gap in r²SCAN with a U was up to 1.5 eV too narrow. We have tested no fluoride, whose gap may be several eV too narrow.", "r²SCAN+U can choose the wrong magnetic order, or give one to a crystal that really has none.", "With a U, an order of the d orbitals can distort a crystal far more than it really does."], "caution": "Some of these results are doubtful; see the notes after them.", "values": {"electron_mass_mₑ": 50, "electron_masses_by_direction_mₑ": {"along b": 33, "along a": 33, "along c": "over 50"}, "electron_density_of_states_mass_mₑ": 15, "effective_density_of_conduction_states_at_300_K_per_cm3": 1.5e+21, "conduction_bottom_at": "zone-boundary point k = (0.5, 0.5, 0.5)", "distance_to_the_next_conduction_band_of_its_spin_eV": 0.2, "hole_mass_mₑ": "over 50", "hole_masses_by_direction_mₑ": {"along b": 48, "along a": 48, "along c": "over 50"}, "hole_density_of_states_mass_mₑ": 19, "effective_density_of_valence_states_at_300_K_per_cm3": 2e+21, "valence_top_at": "zone-boundary point k = (0, 1, 0.5)", "distance_to_the_next_valence_band_of_its_spin_eV": 0.01}, "structure": {"cell": {"a": 10.7, "b": 10.734, "c": 11.714}, "sites": [["K", "4e", 0.25, 0.25, 0], ["K", "8g", 0.2117, 0, 0.25], ["K", "8h", 0, 0.2869, 0.25], ["V", "4c", 0, 0, 0], ["V", "4d", 0, 0.5, 0], ["V", "4f", 0.25, 0.75, 0], ["F", "8k", 0.25, 0.25, 0.3354], ["F", "8l", 0.0882, 0.6675, 0], ["F", "8l", 0.1682, 0.9168, 0], ["F", "16m", 0.0622, 0.1117, 0.1142], ["F", "16m", 0.1103, 0.4363, 0.114]], "relaxed_in": "r²SCAN+U (U = 1 eV on V)", "starting_structure": "a calculated one from the Materials Project"}, "ground_state": {"method": "r²SCAN+U", "program": "dft", "energy_above_hull_meV_per_atom": 0, "magnetic_order": "antiferromagnetic", "kind_of_order_is_decided_in_this_method": false}, "notes_on_the_results": {"notes": ["The conduction band comes within 0.02 eV of its bottom at the zone-boundary point k = (0, 1, 0.5) too.", "Electrons, whose edge lies at the zone-boundary point k = (0.5, 0.5, 0.5): 32.9 mₑ along b, 33.2 along a and over 100000 along c, with a harmonic mean of 49.6. Their band comes within 0.02 eV of that edge at the zone-boundary point k = (0, 1, 0.5), where the gap counts as direct. Their density-of-states mass, with all bands and valleys, is 15.4 mₑ. At the edge's own wavevector, the next band of its spin lies 0.24 eV higher. Among the states within 0.1 eV of the edge, that vertical distance falls to about 0.20 eV.", "Holes, whose edge lies at the zone-boundary point k = (0, 1, 0.5): 47.9 mₑ along b, 48.1 along a and over 100000 along c, with a harmonic mean of 72. Their density-of-states mass, with all bands and valleys, is 18.6 mₑ. At the edge's own wavevector, the next band of its spin lies 0.04 eV lower. Among the states within 0.1 eV of the edge, that vertical distance falls to about 0.01 eV.", "HSE06 puts the conduction bottom at zone-boundary point k = (0.5, 0.5, 0), so the electrons' masses may differ from these.", "HSE06 puts the valence top at zone-boundary point k = (0.5, 0.5, 0), so the holes' masses may differ from these.", "The gap of these bands, 1.56 eV, is well under HSE06's, 3.40, but HSE06 can overstate the gaps of such compounds, so either may be the nearer.", "The remaining notes are on the crystal's structure and ground state.", "The crystal's relaxation began in space group P4/mnc with 44 atoms in the primitive cell, and didn't keep that symmetry.", "The magnetic order is undecided, since the lowest states are too close to rank with confidence."], "on_the_method": {"known_error": "We have no test on magnets or on bands as narrow as its electrons' and holes', whose masses depend strongly on the functional and the U, and whose real carriers often hop as small polarons."}}, "run_times": {"this_property": ["r²SCAN+U single point with band energies, 4 runs (44 atoms, 72 k-points, spin-polarised): from 62 s (bands at 24 k-points) to 5.8 min (bands at 320 k-points) on 16 vCPUs (AMD EPYC), summing to 13 min.", "BoltzTraP2, band interpolation and Boltzmann transport (44 atoms, 18 bands, 36 irreducible k-points): 5 s on 4 vCPUs (AMD EPYC).", "Together these used 3.6 vCPU-hours."]}}